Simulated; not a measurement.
{"formula": "La3O3Cl", "space_group": "R-3", "property": "refractive index and optical absorption", "method": {"name": "r²SCAN by independent particles, moved to HSE06's gap, without excitons, local fields, phonons or spin–orbit coupling", "program": "dft", "known_error": "We have no test on magnets, and in our tests on 54 other crystals with direct gaps over 1.2 eV, it missed the refractive index measured below the gap by 3% on average."}, "notes": ["In a magnet one shift for all transitions is crude, and those within an ion's own shell, which colour many such crystals, are missing. Its magnetic order, with its orbitals, has less symmetry than the given structure, and so adds to any difference between polarisations. Domains, or warmth, would average that part out. r²SCAN misplaces the f levels of La, so the transitions from or to them are unreliable.", "The onsets share the error of HSE06's gap. We have no test on such magnets, and in our tests on 44 magnetic insulators of 3d metals HSE06 missed the measured gap by 0.7 eV on average.", "The remaining notes are on the crystal's structure and ground state.", "r²SCAN can choose the wrong magnetic order, or give one to a crystal that really has none."], "caution": "Some of these results are doubtful; see the notes after them.", "values": {"refractive_index_at_long_wavelengths": 2.7, "electronic_permittivity": 7.3, "refractive_index_at_589_nm": 2.1, "refractive_index_at_589_nm_by_polarisation": {"across c": 2.25, "along c": 1.82}, "birefringence_at_long_wavelengths": 0.063, "birefringence_at_589_nm": 0.575, "abbe_number": null, "onset_of_direct_absorption_at_1_per_μm_eV": 1.17, "onset_above_band_gap_eV": 0.21, "onset_of_direct_absorption_at_10_per_μm_eV": 1.33, "direct_absorption_at_589_nm_per_μm": 25, "efficiency_of_an_ideal_solar_cell_0.5_μm_thick_by_direct_absorption_percent": 25.4}, "structure": {"cell": {"a": 7.064, "c": 21.137}, "sites": [["La", "18f", 0.0059, 0.322, 0.401], ["O", "18f", 0.0081, 0.3211, 0.9538], ["Cl", "6c", 0, 0, 0.167]], "relaxed_in": "r²SCAN", "starting_structure": "a calculated one from the Alexandria database"}, "ground_state": {"method": "r²SCAN", "program": "dft", "energy_above_hull_meV_per_atom": 37, "magnetic_order": "antiferromagnetic"}, "notes_on_the_results": {"notes": ["Every transition is moved up by 0.43 eV, which makes the least direct gap 1.17 eV, as in HSE06. The band gap in HSE06 is 0.96 eV, and without phonons nothing is absorbed between the two.", "The transition across r²SCAN's least direct gap is forbidden or nearly so: its Kane energy 2|p|²/m is under 0.01 eV. No transition at that point up to 3.0 eV higher has a mean Kane energy of 1 eV.", "The polarisations' onsets lie close together: their spread, from where one reaches 1 per μm to where all do, is 0.03 eV.", "Up to 8 eV, the mean ε₂, smoothed by 0.1 eV, has peaks of 8.1 at 1.7 eV and 5.5 at 6.9 eV.", "Light of 589 nm lies above the direct gap, so the index there is the real part of a complex one, which we haven't tested and which can change fast with the wavelength. The mean index doesn't rise from 656 nm to 486, where it is 2.39 and 2.23, so it has no Abbe number.", "Sunlight (AM1.5G) offers 50.4 mA/cm² above the band gap of 0.96 eV, of which a film 500 nm thick on a mirror, with no reflection at its front, absorbs 41.3 by direct transitions. With only the radiative loss of a perfect absorber with that gap, a film's efficiency would be 25.4%.", "The order of its spins splits polarisations that the given structure makes alike, so the spread of the onsets is unsure, and the birefringence may owe something to that order.", "The remaining notes are on the crystal's structure and ground state.", "Where a spin is spread over several atoms, as here, the gap in r²SCAN was typically about half of HSE06's in our tests."]}, "run_times": {"this_property": ["HSE06 single point with band energies (28 atoms, 18 k-points, bands at 9 k-points, spin-polarised): 3.5 min on 32 vCPUs (Intel Xeon).", "r²SCAN single point with independent-particle optics (28 atoms, 100 k-points, 375 bands, k·p interpolation between the k-points, spin-polarised): 10 min on 16 vCPUs (Intel Xeon).", "r²SCAN single point with independent-particle optics (28 atoms, 100 k-points, 1 k-point for the optics, 184 empty bands, spin-polarised): 3.5 min on 16 vCPUs (Intel Xeon).", "Together these used 5.5 vCPU-hours."]}}